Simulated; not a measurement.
{"title": "Selective deposition: Ru(tmm)(CO)₃ [tricarbonyl(trimethylenemethane)ruthenium] on a layer of the inhibitor hexyne [3-hexyne] on bare Co(0001)", "layer": {"each_molecule_binds_by": "hexyne → C₆H₉* + ½ H₂", "molecules_in_the_full_cell": 5, "molecules_per_nm2": 3.4, "note": "The layer is taken as given here, whether or not it would form and last at a process's temperature."}, "notation": "A star marks what is bound to the surface, and an inhibitor's group is written as its formula in square brackets.", "series": [{"series": "Selective deposition: Ru(tmm)(CO)₃ [tricarbonyl(trimethylenemethane)ruthenium] on a layer of hexyne [3-hexyne] on each surface", "what_changes": "the surface"}, {"series": "Selective deposition: each precursor on a layer of hexyne [3-hexyne] on bare Co(0001)", "what_changes": "the precursor"}, {"series": "Selective deposition: Ru(tmm)(CO)₃ [tricarbonyl(trimethylenemethane)ruthenium] on a layer of each inhibitor on bare Co(0001)", "what_changes": "the inhibitor"}], "method": {"slab": "The slab was cut from the bulk crystal, with 4 atomic layers. The lowest 2 are held at the bulk's places. Its pattern was then repeated in a wider cell. Learned potentials proposed the layer's packing. For this record DFT relaxed all but the 56 held atoms of the slab's 187 (Co₁₁₂C₃₀H₄₅), in a periodic cell of 13.03 by 13.03 Å at 120° (1.47 nm²) that is 27.5 Å high. Those atoms and that height are the full layer's.", "dft": "Plane-wave PAW DFT, with a cutoff of 540 eV (around which the plane waves fade out), a 2×2 mesh of k-points shifted from Γ by 0.5 and 0.5 of a step, Gaussian smearing of 0.2 eV and a dipole correction. Each gas is one molecule in a box, at the same cutoff. Structures were converged on r²SCAN+rVV10's own forces, to 0.05 eV/Å, or at worst 0.1, unless a doubt says otherwise, by our optimiser, in which a learned potential only chooses the next point. Each energy is then a single point with a search for lower electronic states, magnetic ones included. That search keeps the slab's magnetic order. The values in optB88-vdW and rev-vdW-DF2 are such single points on r²SCAN+rVV10's structures, and not those methods' own minima or saddles.", "search": "The structures were proposed by the potential PET-MAD (PET-MAD-S 1.6, learned from r²SCAN without spin), with D3(BJ) added. It binds molecules too strongly to a magnet, so its paths are less sure here. For binding, the whole precursor was dropped on the layer from up to 28 starts, and the lowest were briefly annealed with the layer. A reaction's own start counts as bound too, unless the potential's way in to it has a hump that would hinder it. A lower start behind such a hump is noted, or listed as a reaction if it binds by over 1.8 eV. Each search's energies count from the lowest, in DFT, of a few forms of the layer alone, among them any lower one that it had itself made. These reactions were searched, unless a note says otherwise: the sort that is fastest on the clean face and up to two others, at the roomiest places that the layer leaves, and the likeliest of a few sorts of attack on the inhibitor. For each, the precursor was lowered into the layer from up to 28 starts, held with its bonds half made, and annealed. The lowest structures were climbed to saddles, or scanned along those bonds. Where the top was low, the precursor was also drawn back out by stages, to look for a higher point on its way in. DFT then converged the best path's top and its products, but didn't follow the path between them. A saddle has a negative curvature in DFT along the reacting bonds, and may have soft unstable motions besides. Where none was reached, the top is a structure that springs held, without the springs' energy, which can lie above or below the true saddle. Where the way in has a top too, the values are for the one whose free energy at 500 K is estimated to be higher, and each rate takes whichever is higher by its own method and temperature. A second learned potential also annealed some of the best structures, and its structure is used where DFT found that clearly lower. A lower pose or path, or another reaction altogether, may exist.", "states": "All of these are r²SCAN+rVV10's, unless a key names another method. An atom's number is its place in the cell, and a bonded neighbour is any atom within about 1.3 times the sum of the covalent radii, which at a saddle can be a mere contact. Energies count from the surface before the step, with any arriving gas far away. Atoms' moments are Hirshfeld's. The dipole is the whole cell's, and is positive where its positive end is on top. The room above a site is the mean distance to the inhibitors' nearest heavy atom from points 1.5, 3 and 4.5 Å above it, each counted up to 6 Å. Positions are those of the precursor and the atoms that hold it, with the vacuum along +z.", "rates": "Rates are by transition-state theory, from each named method's energies on r²SCAN+rVV10's structures, with a value for each temperature. The spread is the range of the methods' logarithms. rev-vdW-DF2 and optB88-vdW are close kin, so their agreement shows little. Gases are ideal, with their translation, rigid rotation, symmetry number and spin. Estimated vibrations come from a rule of ours, which turns a gas's rigid motions into soft vibrations and is fitted to calculated ones, so their prefactors are only typical ones. On 919 calculated states, most of them outside that fit, it misses the free energy's thermal part by 12% on average (about 13-fold in a rate at 280 °C), and by far more with bulky ligands, so it's shifted to match a like calculated state where there is one. For a bulky precursor that is bonded or reacting on an insulator's layer, that shift instead comes from fits of ours to how tightly its structure is held, made on about 4,000 calculated states. With each face left out in turn, they miss those states' thermal part by 5% on average (about threefold in a rate at 250 °C). They're less sure in the most crowded states, and at a top that is no saddle. On a conductor's layer the same fits are used, and are less sure, since they were made on insulators. They're corrected there by half of their mean miss on the clean face, for that precursor or else for others. Every site is taken to cover 0.2 nm², to match the calculated one, to ignore its neighbours and to trap each molecule that strikes it while it's empty. Desorption follows from that by detailed balance. “At once” marks a constant over kT/h, about 10¹³ s⁻¹, where this theory fails and no spread is given. A reaction's rate is how fast an unreacted site is converted for good, if that were its only reaction. A product can fall back until its by-product leaves, or until a further step uses it up, which is assumed to take a second. Only the time that a site spends unreacted is counted, so a rate can exceed that step's. An H atom that splits off an arriving molecule on a metal is assumed not to return. The rate includes the wait for a molecule, so it can't exceed the collisions, and methods that all reach that limit may still differ on the barrier. Tunnelling, other conformers and a weakly bound molecule's free gliding are left out, so the spread isn't the whole error. These are single steps on an ideal face, and not rates of growth."}, "known_errors": ["This method's transition states missed our check against measurements: r²SCAN+rVV10 put 18 of 19, mostly of small molecules on silicon and metals, lower against the gas than experiments do, and was off by 0.38 eV on average (76% of their mean size, or 3.7 decades in a rate at 250 °C), and rev-vdW-DF2 by 0.30 eV (59%). A second check judged r²SCAN+rVV10's mean errors by pass marks that we fixed beforehand. Its measurements are mostly of small molecules, and its desorptions mostly of weakly bound ones, near 200 K. The 55 free-energy barriers to desorption from metals were 22% off, mostly too high, which passes, but is no better than guessing one value for all (rev-vdW-DF2 was 30% off, mostly too low, and misses). Without Au and Ag r²SCAN+rVV10's error is 32%, which would miss. The 31 on bare oxides and graphite were 18% off, which passes (rev-vdW-DF2 was 29% off, and misses). The 20 prefactors of desorption were 1.5 decades off, mostly too high, which only just passes, but is no better than guessing one value for all. The 16 free-energy barriers to a first reaction on metals were 26% off, mostly too low, which misses (rev-vdW-DF2 was 26% off, mostly too low, and misses). The 14 free-energy barriers to a layer's decomposition on metals were 51% off, mostly too high, which misses, and is no better than guessing one value for all (rev-vdW-DF2 was 50% off, and misses). The worst was four times too high, in a perfect layer that left its fragments no free site, and 3 more layers gave no value. The 10 chances that a precursor reacts at a collision were 4.2 decades off, too high in 8, which misses, and is no better than guessing one value for all (rev-vdW-DF2 was 4.0 decades off, too high in 8, and misses). About half of those references are our estimates from the dose that saturates a face, whereas the calculation is for its best site. The 12 chances that H₂ or CH₄ reacts at a collision with a metal were 1.6 decades off, too high in 12, which passes (rev-vdW-DF2 was 1.0 decades off, too high in 10, and passes). The 43 full layers' densities were 27% off, which misses. On metals the outcome was right for 42 of 43 molecules that react on heating, and 18 of 27 that leave whole, which misses. Another 5 of its slowest cases hadn't ended. No rate was checked for a precursor of Mo, Ru or Hf, on a native oxide, or for any precursor on a layer.", "The layer is one packing in a small periodic cell, on an ideal slab, and a missing molecule repeats in every cell. A real layer has a range of gaps, and boundaries and dirt, and can spread aside to make room. A co-reactant can also change it, as by hydrolysing a silane's remaining ligands. So these numbers don't say whether a real film grows. No barrier in a layer has been checked against a measurement.", "Forty cases on layers were searched again, from another seed and with twice the effort. In r²SCAN+rVV10, 76 bound states moved by 0.06 eV on average (5% of the binding), and three were lower by 0.2 to 0.9 eV. 126 reactions' tops moved by 0.15 eV (13% of their mean distance from the gas's level): 12 were lower by 0.2 to 1.3 eV, and 14 higher by 0.2 to 1.0. So the fastest rate at 250 °C moved over a hundredfold on 17 of 75 faces. Both searches share their potentials and their rules for sites, and can miss the same path.", "Outside the rates, energies are electronic ones, extrapolated to no smearing, with no zero-point, thermal or entropy terms and no spin–orbit coupling. They hold for this slab and coverage, and the slab's size wasn't varied for this case.", "These are calculated steps on ideal slabs, and no forecast of whether or where a film grows, even where the methods agree. A rule that we built on such steps called 22 of 50 published cases of selective deposition rightly (44%), where always saying “no selectivity” gets 25."], "on_the_full_layer": {"the_layer_alone": {"room_above_the_roomiest_site_Å": 2.6, "moments_muB": {"cell": 197.43}, "work_function_eV": 3.31, "cell's_moment_by_method_muB": {"r²SCAN+rVV10": 197.4, "rev-vdW-DF2": 178.7, "optB88-vdW": 177.7}, "dipole_e_Å": 1.5}, "binding": {"value": {"quantity": "adsorption energy of the whole precursor, which is negative where it binds", "eV": {"r²SCAN+rVV10": -0.51, "optB88-vdW": -0.62, "rev-vdW-DF2": -0.41}, "agreement": "The slab's 3 methods with dispersion agree on the sign, and span 0.21 eV, or 41% of r²SCAN+rVV10's value."}, "held_by": "no bond or hydrogen bond, going by distances", "shortest_distances_Å": {"its C to an inhibitor's H": 2.7}, "height_of_its_Ru_above_the_undisturbed_layer's_highest_heavy_atom_Å": 2.7, "bader_charge_of_the_bound_molecule_e": -0.02}, "reactions": [{"sort": "scission of its Ru–CO bond", "equation": "Ru(tmm)(CO)₃ → Ru(tmm)(CO)₂* + CO*"}, {"sort": "scission of one of its C–H bonds", "equation": "Ru(tmm)(CO)₃ → C₇H₅O₃Ru* + H*, by C–H scission", "outcome": "DFT converged a saddle, which in the learned potential leads from the whole precursor to the products. The top of the way in is no saddle, but a structure with the precursor's bonds to the surface held as at the start of the learned potential's path, which was the highest point on its way in.", "doubts": ["Some of these results are doubtful; see the notes after them."], "values": [{"quantity": "energy of the saddle, from the layer and the gas apart", "eV": {"r²SCAN+rVV10": 2.06, "optB88-vdW": 2.07, "rev-vdW-DF2": 2.17}, "agreement": "The slab's 3 methods with dispersion agree on the sign, and span 0.11 eV, or 5% of r²SCAN+rVV10's value."}, {"quantity": "barrier, from the bound precursor to the saddle", "eV": {"r²SCAN+rVV10": 2.57, "optB88-vdW": 2.7, "rev-vdW-DF2": 2.58}, "agreement": "The slab's 3 methods with dispersion span 0.13 eV, or 5% of r²SCAN+rVV10's value."}, {"quantity": "that top less the same reaction's on the clean face, each from its own reactants apart, in its own cell and at its own best site, which needn't be the same one", "eV": {"r²SCAN+rVV10": 4.45, "optB88-vdW": 4.04, "rev-vdW-DF2": 4.35}, "agreement": "The slab's 3 methods with dispersion agree on the sign, and span 0.41 eV, or 9% of r²SCAN+rVV10's value."}, {"quantity": "reaction energy with all the products on the surface, from the layer and the gas apart", "eV": {"r²SCAN+rVV10": 1.57, "optB88-vdW": 1.56, "rev-vdW-DF2": 1.67}, "agreement": "The slab's 3 methods with dispersion agree on the sign, and span 0.11 eV, or 7% of r²SCAN+rVV10's value."}], "states": [{"state": "the top of the way in", "energy_eV": 1.9, "height_of_its_Ru_above_the_undisturbed_layer's_highest_heavy_atom_Å": 1.1}, {"state": "the reaction's top", "energy_eV": 2.06, "lengths_Å": {"C189–H193": 1.62, "H193–Co97": 1.58, "C189–Co97": 1.98}, "height_of_its_Ru_above_the_undisturbed_layer's_highest_heavy_atom_Å": 0.8, "bonded_neighbours_Å": {"Co97": "H193 1.58, C189 1.98, 9 Co at 2.43 to 2.52", "C189": "H194 1.14, C190 1.45, Co97 1.98, Co85 2.13, Co88 2.28", "H193": "Co97 1.58"}, "bader_charges_e": {"Co97": 0.15, "C189": -0.43, "H193": -0.14}, "moments_muB": {"cell": 196.95, "Co97": 1.46, "C189": -0.01, "H193": -0.02}, "work_function_eV": 4.1, "dipole_e_Å": 0.85}, {"state": "the products on the surface", "energy_eV": 1.57, "lengths_Å": {"C189–H193": 3.38, "H193–Co97": 2.87, "C189–Co97": 1.99}, "height_of_its_Ru_above_the_undisturbed_layer's_highest_heavy_atom_Å": 0.8, "bonded_neighbours_Å": {"Co97": "C189 1.99, 9 Co at 2.42 to 2.56", "C189": "H194 1.15, C190 1.43, Co97 1.99, Co85 2.03", "H193": "Co112 1.68, Co93 1.69, Co92 1.75"}, "bader_charges_e": {"Co97": 0.21, "C189": -0.52, "H193": -0.33}, "moments_muB": {"cell": 197.55, "Co97": 1.8, "C189": 0.08, "H193": 0.0}, "work_function_eV": 4.1, "dipole_e_Å": 0.85}], "positions_Å": {"the reaction's top": "Co85 -4.18 8.29 11.98; Co88 -1.92 9.14 12.12; Co97 -3.76 10.72 12.14; Ru188 -4.43 9.99 16.96; C189 -3.58 9.46 13.65; C190 -3.16 9.73 15.01; C191 -2.94 8.71 16.01; C192 -3.07 11.05 15.55; H193 -4.78 10.50 13.33; H194 -4.19 8.50 13.73; H195 -2.03 8.77 16.60; H196 -3.21 7.69 15.77; H197 -2.21 11.31 16.16; H198 -3.40 11.85 14.90; C199 -5.19 8.56 17.97; O200 -5.53 7.69 18.65; C201 -5.94 11.13 17.28; O202 -6.86 11.74 17.60; C203 -3.39 10.64 18.37; O204 -2.77 11.09 19.23"}, "notes_on_the_results": {"doubts": ["The springs bear a force of up to 1.7 eV/Å in the top of the way in, so it may lie some tenths of an eV from a true saddle."]}}], "not_searched": ["No attack on the inhibitor was searched, since none of the usual sorts suits it and this precursor."], "rates": {"celsius": [150, 250, 350], "gas_pressure_Pa": 10, "log10_collisions_with_a_site_per_second": [4.2, 4.2, 4.1], "the_whole_molecule": {"vibrations": "estimated", "entropy_of_adsorption_J_per_mol_K_at_250_C_and_1_bar": -184, "desorption": {"log10_rate_constant_per_second": {"r²SCAN+rVV10": [12.8, "at once", "at once"], "rev-vdW-DF2": ["at once", "at once", "at once"], "optB88-vdW": [11.5, 12.6, "at once"]}}, "log10_share_of_sites_taken_if_it_did_not_react": {"r²SCAN+rVV10": [-8.6, -9.5, -10.2], "rev-vdW-DF2": [-9.8, -10.5, -11.0], "optB88-vdW": [-7.2, -8.5, -9.3], "spread": [2.6, 2.0, 1.7]}}, "reactions": [{"equation": "Ru(tmm)(CO)₃ → Ru(tmm)(CO)₂* + CO*"}, {"equation": "Ru(tmm)(CO)₃ → C₇H₅O₃Ru* + H*, by C–H scission", "note": "By r²SCAN+rVV10 at 150 °C its H could return within a second, so its rate holds only if that H is carried off.", "vibrations": "estimated", "over_its_transition_state_from_the_bound_molecule": {"log10_prefactor_per_second_at_250_C": 11.5, "arrhenius_activation_energy_eV_at_250_C": {"r²SCAN+rVV10": 2.36, "optB88-vdW": 2.49}, "log10_rate_constant_per_second": {"r²SCAN+rVV10": [-16.6, -11.2, -7.6], "rev-vdW-DF2": [-17.2, -11.7, -8.0], "optB88-vdW": [-18.1, -12.4, -8.6], "spread": [1.5, 1.2, 1.0]}}, "log10_reverse_rate_constant_per_second": {"r²SCAN+rVV10": [7.1, 8.1, 8.9], "rev-vdW-DF2": [6.4, 7.7, 8.5], "optB88-vdW": [6.8, 7.9, 8.7], "spread": [0.7, 0.4, 0.4]}, "log10_chance_that_a_colliding_molecule_reacts_before_it_leaves": {"r²SCAN+rVV10": [-29.4, -24.9, -21.9], "rev-vdW-DF2": [-31.3, -26.4, -23.1], "optB88-vdW": [-29.6, -25.1, -22.0], "spread": [1.9, 1.5, 1.2]}, "log10_rate_per_site_per_second_if_it_were_the_only_reaction": {"r²SCAN+rVV10": [-25.1, -20.8, -17.7], "rev-vdW-DF2": [-27.0, -22.3, -19.0], "optB88-vdW": [-25.3, -20.9, -17.9], "spread": [1.9, 1.5, 1.3]}}]}}, "on_the_layer_with_one_molecule_missing": {"the_layer_alone": {"room_above_the_roomiest_site_Å": 3.7, "moments_muB": {"cell": 197.77}, "work_function_eV": 3.46, "cell's_moment_by_method_muB": {"r²SCAN+rVV10": 197.8, "rev-vdW-DF2": 180.1, "optB88-vdW": 179.1}, "dipole_e_Å": 1.38}, "binding": {"value": {"quantity": "adsorption energy of the whole precursor, which is negative where it binds", "eV": {"r²SCAN+rVV10": -0.82, "optB88-vdW": -0.71, "rev-vdW-DF2": -0.74}, "agreement": "The slab's 3 methods with dispersion agree on the sign, and span 0.11 eV, or 13% of r²SCAN+rVV10's value."}, "held_by": "bonding of its C to the face's Co, bonding of its Ru to the face's Co and bonding of its O to the face's Co", "shortest_distances_Å": {"its C to the face's Co": 1.82}, "height_of_its_Ru_above_the_undisturbed_layer's_highest_heavy_atom_Å": -1.8, "bader_charge_of_the_bound_molecule_e": -1.74, "notes_on_the_results": {"doubts": ["The search met a form of the layer that lies 0.15 eV below the one that it was given, and its energies count from that."]}}, "reactions": [{"sort": "scission of its Ru–CO bond", "equation": "Ru(tmm)(CO)₃ → Ru(tmm)(CO)₂* + CO*", "outcome": "Its products didn't keep their bonds as DFT relaxed them."}, {"sort": "scission of one of its C–H bonds", "equation": "Ru(tmm)(CO)₃ → C₇H₅O₃Ru* + H*, by C–H scission"}], "not_searched": ["No attack on the inhibitor was searched, since none of the usual sorts suits it and this precursor."], "rates": {"celsius": [150, 250, 350], "gas_pressure_Pa": 10, "log10_collisions_with_a_site_per_second": [4.2, 4.2, 4.1], "the_whole_molecule": {"vibrations": "estimated", "entropy_of_adsorption_J_per_mol_K_at_250_C_and_1_bar": -236, "desorption": {"log10_prefactor_per_second_at_250_C": 20.3, "arrhenius_activation_energy_eV_at_250_C": {"r²SCAN+rVV10": 0.77}, "log10_rate_constant_per_second": {"r²SCAN+rVV10": [11.1, 12.8, "at once"], "rev-vdW-DF2": [12.0, "at once", "at once"], "optB88-vdW": [12.3, "at once", "at once"], "spread": [1.2, null, null]}}, "log10_share_of_sites_taken_if_it_did_not_react": {"r²SCAN+rVV10": [-6.8, -8.7, -9.9], "rev-vdW-DF2": [-7.8, -9.4, -10.5], "optB88-vdW": [-8.1, -9.7, -10.8], "spread": [1.3, 1.0, 0.9]}}, "reactions": [{"equation": "Ru(tmm)(CO)₃ → C₇H₅O₃Ru* + H*, by C–H scission"}]}}, "run_times": ["annealing of the layer with the learned potential PET-MAD and D3(BJ), 2 runs (172 to 187 atoms): 635 to 1,135 s each on 16 vCPUs (Intel Xeon).", "search for the precursor's poses on the layer with the learned potential PET-MAD and D3(BJ), 2 runs (189 to 204 atoms): 1,187 to 1,260 s each on 16 vCPUs (AMD EPYC).", "search for the precursor's reaction in the layer with the learned potential PET-MAD and D3(BJ), 4 runs (189 to 204 atoms): 3,656 to 5,435 s each on 16 vCPUs (AMD EPYC).", "r²SCAN+rVV10 relaxation of a molecule in the DFT code, with the learned potential PET-MAD choosing the steps (17 atoms): 42 s on 8 vCPUs (AMD EPYC).", "r²SCAN+rVV10 single point of a molecule in the DFT code, with a search for lower electronic states (17 atoms): 45 s on 8 vCPUs (AMD EPYC).", "r²SCAN+rVV10 relaxation, with the learned potential PET-MAD choosing the steps, 12 runs (189 to 204 atoms): 789 to 1,923 s each on 32 vCPUs (AMD EPYC, Intel Xeon).", "anneals by molecular dynamics, and relaxations with a learned potential, and not DFT, 8 runs (189 to 204 atoms): 121 to 221 s each on one shared H100.", "r²SCAN+rVV10 single point, with a search for lower electronic states, 13 runs (172 to 204 atoms): 425 to 946 s each on 32 vCPUs (AMD EPYC, Intel Xeon).", "r²SCAN+rVV10 relaxation, with the learned potential PET-OMat choosing the steps, 6 runs (172 to 187 atoms): 458 to 5,113 s each on 32 vCPUs (AMD EPYC, Intel Xeon).", "r²SCAN+rVV10 search for a saddle in the DFT code, with the learned potential PET-MAD choosing the steps, 6 runs (189 to 204 atoms): 999 to 9,173 s each on 32 vCPUs (AMD EPYC, Intel Xeon).", "r²SCAN+rVV10 held relaxation, with the learned potential PET-MAD choosing the steps, 3 runs (204 atoms): 1,282 to 5,176 s each on 32 vCPUs (Intel Xeon).", "rev-vdW-DF2 single point, with a search for lower electronic states, 12 runs (172 to 204 atoms): 269 to 1,561 s each on 32 vCPUs (AMD EPYC, Intel Xeon).", "optB88-vdW single point, with a search for lower electronic states, 12 runs (172 to 204 atoms): 207 to 1,163 s each on 32 vCPUs (AMD EPYC, Intel Xeon).", "rev-vdW-DF2 single point of a molecule in the DFT code, with a search for lower electronic states (17 atoms): 36 s on 8 vCPUs (AMD EPYC).", "optB88-vdW single point of a molecule in the DFT code, with a search for lower electronic states (17 atoms): 38 s on 8 vCPUs (AMD EPYC)."]}